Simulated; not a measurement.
{"formula": "Ce3Cu4Sn4", "space_group": "Immm", "property": "magnetic moments under pressure", "method": {"name": "r²SCAN, from cells of slightly less and more volume with the shape and atoms relaxed, at 0 K", "program": "dft", "known_error": "In our tests of r²SCAN on three strongly magnetic metals, the net moment's fall with pressure was within 12% of the measured one in two of them, but three times too small in YFe₂, and in 29 crystals whose d ln m/d ln V was 1 or more, another meta-GGA found no magnetic order in half, and typically differed by a factor of two in the rest."}, "notes": ["The values leave out spin–orbit coupling.", "The remaining notes are on the crystal's structure and ground state.", "r²SCAN leaves the 4f electron of trivalent Ce at the Fermi level, which can make an insulator a metal. A partly filled 4f shell has several states in r²SCAN, and a calculation can end in one that is up to 0.1 eV per atom above the lowest.", "r²SCAN can give a metal moments that are too large, or that the real one lacks, and can choose the wrong order."], "caution": "Some of these results are doubtful; see the notes after them.", "structure": {"cell": {"a": 4.618, "b": 6.99, "c": 15.083}, "sites": [["Ce", "2a", 0, 0, 0], ["Ce", "4j", 0.5, 0, 0.3651], ["Cu", "8l", 0, 0.3191, 0.3333], ["Sn", "4h", 0, 0.1998, 0.5], ["Sn", "4i", 0, 0, 0.2166]], "relaxed_in": "r²SCAN", "starting_structure": "a calculated one from the Materials Project"}, "values": {"log_moment_slope_with_log_volume": 0.53, "hydrostatic_bulk_modulus_GPa": 75.8}, "ground_state": {"method": "r²SCAN", "program": "dft", "energy_above_hull_meV_per_atom": 0, "magnetic_order": "antiferromagnetic", "kind_of_order_is_decided_in_this_method": false}, "notes_on_the_results": {"notes": ["With 2% less and more volume (steps of 0.02 in ln V), and the shape and atoms relaxed, in the same magnetic order, the pressure changes by +1.58 and −1.45 GPa, which is a bulk modulus of 75.8 GPa. Each 1% of volume changes a by 0.26%, b by 0.39% and c by 0.35%.", "The integral of the spin density's size, which is 0.30 μB per atom, changes by −1.11% when squeezed and by +1.00% when stretched, so d ln m/d ln V is 0.53.", "Its elastic constants didn't settle whether the structure is mechanically stable, and these results are for it with its symmetry kept.", "The remaining notes are on the crystal's structure and ground state.", "The magnetic order is undecided, since the lowest states are too close to rank with confidence.", "In its magnetic order, a distortion shifts atoms by up to 0.01 Å, which is averaged out in the structure that is given."]}, "run_times": {"this_property": ["r²SCAN relaxation in a fixed cell, with its SCF unconverged, 11 runs (22 atoms, 6×6×6 k-mesh, spin-polarised): 12 to 18 min each on 16 vCPUs (AMD EPYC), summing to 2.7 h.", "r²SCAN relaxation in a fixed cell, 11 runs (22 atoms, 6×6×6 k-mesh, spin-polarised): from 61 min (3 steps) to 4.4 h (6 steps) on 32 vCPUs, summing to 33 h.", "Together these used 1084 vCPU-hours."]}}